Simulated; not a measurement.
{"material": "amorphous SiO₂/largely crystalline HfO₂ with an oxide layer of 75% Zr and 25% B", "family": "dipole layers between amorphous silica and largely crystalline hafnia", "design": {"dopant": "B", "codopant": "Zr", "share": 75}, "added_cations_1e14_per_cm2": {"B": 1.81, "Zr": 5.44}, "method": "Learned potentials made this structure. NEP89 quenched the two films, and PET-MAD relaxed them, and then, with every mass set to 25 u, melted the middle of the stack at 5000 K, held it at 3200 K for 4.5 ps, cooled it to 1400 K in 9 ps and then to 100 K, and relaxed it. r²SCAN at 500 eV (PAW, Γ point, dipole correction) then relaxed it for up to 12 steps, towards 0.12 eV/Å. Atoms tagged 0 stayed where the potentials put them, and those tagged 2 moved as one body. The undoped stacks' and crystalline oxides' values were calculated beforehand in the DFT code, with the same PAW files. A threshold shift is the vacuum step of a blank, which is the same stack with a layer of HfO₂, less this stack's.", "check_against_measurements": "This method missed its check: for six elements, differences between mean shifts were 0.32 V off, where 0.25 was allowed and predicting no change gives 0.44. That supports a large change's direction, and not its size. The other quantities are unchecked. No measured shift was compared for B. No measured shift was compared for Zr.", "limits": "There is no silicon channel, gate metal or fixed charge, and the layer was put at the interface by hand. The potentials have no explicit long-range electrostatics. PET-MAD's energies favour large dipoles more than r²SCAN's do, so it probably exaggerates differences between layers. The slab's free faces can set its gap. The melt's height is fixed by an assumed volume for each oxide, which the added thickness mostly repeats.", "note": "This is one small glass. Its step scatters from glass to glass by 0.6 to 1.2 V, depending on the layer, so only the mean of many is a prediction. A state's shares are as the DFT code divides it among the atoms, and another division would give other shares.", "zero_of_the_shifts": "The blank only adds HfO₂ to HfO₂, which should shift nothing, yet its vacuum step lies 0.26 ± 0.05 V from that of the stack with no layer, for an unknown cause. So the zero of these shifts is unsure by about that much, and those from the blank were mostly more negative than the measured ones. This layer's mean shift is negative from the blank and positive from the stack with no layer, so the calculation doesn't show which way it moves a threshold.", "threshold_shift_of_all_cells_V": {"mean": -0.106, "standard_error": 0.074, "cells": 128, "mean_from_the_stack_with_no_layer": 0.158}, "r2SCAN": {"vacuum_step_hafnia_less_silica_eV": -1.055, "slab_gap_eV": 3.903, "highest_filled_state_shares": {"O": 0.94, "Si": 0.0, "Hf": 0.03, "Zr": 0.02, "B": 0.0}, "lowest_empty_state_shares": {"O": 0.35, "Si": 0.0, "Hf": 0.13, "Zr": 0.52, "B": 0.0}, "threshold_shift_V": -0.504, "largest_force_left_eV_per_angstrom": 0.541, "dopants": {"B": {"effective_coordination_number": 2.97, "oxygen_bond_angstrom": 1.371, "share_of_its_oxygens_on_Si": 0.17, "share_of_its_oxygens_on_Hf": 0.67}, "Zr": {"effective_coordination_number": 4.9, "oxygen_bond_angstrom": 2.053, "share_of_its_oxygens_on_Si": 0.21, "share_of_its_oxygens_on_Hf": 0.79}}, "Si_O_Si_bridges": 44, "oxygens_on_one_Si": 8, "O_O_bonds": 0}, "structure_from_the_learned_potentials": {"cell_angstrom": [10.5, 10.5, 29.0], "elements": "O O Si O O O O Si Si O O Si O O O Si O O Si Si Si O O Si O O O Si O O Si Si O O O O O Si Si O O O Si Si O O Si O O Si O O O O O O O O O Si O Si Si O O O O Si Si O O Si O Hf O Hf O Hf Hf O O Hf Hf O O O O Hf O O O O O O O Hf O Hf O Hf O Hf O O Hf O O Hf O O O Hf O Hf O O O O O Hf O O O Hf O O O O Hf Hf O Hf Hf Hf O O O Hf O O O O O Hf O O O O Zr O B O O O O Zr Zr O O O O O O Zr B Zr Zr", "tags": "01110100010100111001001000001100110001001010111011101010000110101111011111221112112122221122211211111212211122222222111112111212122112122221122211111111111111111111111", "positions_angstrom": [[2.293, 9.936, 7.137], [7.692, 0.543, 9.947], [4.963, 9.014, 10.897], [4.069, 6.091, 12.319], [10.026, 10.475, 7.342], [6.917, 7.159, 13.058], [7.614, 9.796, 6.034], [3.198, 8.731, 6.543], [0.568, 2.601, 8.61], [1.214, 2.279, 13.624], [9.346, 1.275, 5.245], [0.087, 1.301, 14.16], [1.461, 1.271, 8.618], [9.196, 4.045, 5.377], [6.13, 4.611, 12.42], [6.996, 7.046, 9.366], [5.846, 8.0, 9.996], [6.15, 9.936, 8.189], [1.002, 10.329, 8.037], [7.259, 5.847, 12.196], [3.392, 6.002, 7.419], [3.493, 7.612, 7.696], [3.94, 3.607, 13.447], [0.441, 7.893, 5.742], [5.853, 1.203, 6.227], [0.282, 7.858, 7.384], [1.754, 5.787, 7.486], [6.083, 5.442, 6.684], [8.37, 7.971, 9.159], [5.006, 0.042, 10.312], [0.398, 6.431, 8.194], [9.341, 2.633, 6.166], [7.384, 6.041, 10.601], [3.898, 3.868, 10.864], [2.081, 8.043, 5.471], [0.166, 2.857, 7.068], [4.703, 9.292, 6.061], [2.926, 4.502, 9.718], [6.062, 10.117, 6.573], [10.09, 9.16, 5.161], [2.52, 5.984, 10.268], [6.029, 2.026, 8.688], [2.896, 6.926, 11.539], [9.2, 10.286, 5.937], [0.435, 9.441, 9.359], [1.549, 3.713, 9.325], [9.456, 9.807, 12.48], [9.614, 5.577, 7.599], [9.591, 0.651, 11.588], [4.469, 4.517, 12.262], [9.739, 2.375, 9.552], [6.267, 6.156, 8.127], [1.259, 7.413, 18.148], [4.55, 5.86, 6.218], [0.111, 10.221, 13.592], [10.116, 6.56, 5.231], [7.469, 5.895, 5.911], [5.995, 3.833, 6.688], [8.076, 2.392, 7.146], [6.197, 0.554, 9.34], [1.312, 5.608, 14.305], [9.087, 5.544, 6.022], [8.754, 1.597, 10.582], [3.85, 4.76, 8.389], [9.632, 8.555, 11.468], [1.68, 7.179, 12.534], [3.488, 8.363, 11.035], [9.865, 8.295, 9.87], [6.465, 2.39, 7.17], [7.914, 2.605, 11.521], [0.141, 6.846, 9.718], [6.642, 8.707, 13.45], [2.905, 7.055, 20.009], [8.33, 0.563, 19.706], [4.686, 0.445, 21.829], [8.178, 1.706, 23.408], [4.956, 9.979, 17.949], [1.133, 6.026, 19.745], [0.746, 5.049, 16.148], [6.424, 2.858, 23.837], [2.916, 4.526, 20.127], [4.628, 10.1, 15.895], [9.924, 4.292, 22.306], [9.906, 1.837, 19.961], [4.685, 5.694, 21.824], [9.931, 0.416, 23.782], [1.174, 0.45, 21.825], [4.68, 6.954, 23.405], [4.81, 1.6, 15.186], [3.2, 8.78, 16.4], [9.933, 8.107, 23.835], [8.181, 8.422, 22.022], [4.682, 8.421, 22.017], [6.432, 9.793, 20.178], [1.188, 2.179, 18.253], [4.678, 1.707, 23.408], [8.547, 1.759, 17.882], [4.63, 5.957, 19.744], [4.721, 7.423, 18.265], [2.927, 3.294, 18.43], [5.899, 8.938, 14.872], [1.175, 1.707, 23.407], [5.597, 9.254, 12.359], [1.174, 3.174, 22.016], [1.177, 6.958, 23.402], [1.288, 7.942, 14.725], [1.431, 9.998, 17.928], [9.955, 3.286, 18.431], [6.434, 0.416, 23.78], [4.677, 3.168, 22.013], [2.927, 5.665, 23.767], [9.93, 9.544, 22.309], [8.173, 5.7, 21.825], [2.926, 4.288, 22.303], [8.175, 3.173, 22.018], [1.169, 5.698, 21.822], [2.979, 1.802, 19.911], [6.343, 4.511, 20.183], [10.022, 3.617, 16.378], [6.416, 8.446, 18.665], [6.417, 7.037, 20.128], [2.928, 8.104, 23.833], [2.546, 3.589, 16.27], [4.707, 0.74, 19.647], [9.943, 4.547, 20.138], [6.428, 5.665, 23.781], [8.082, 4.352, 18.301], [6.428, 8.106, 23.839], [1.363, 9.59, 15.794], [6.433, 9.54, 22.311], [8.186, 0.449, 21.827], [1.166, 0.673, 19.64], [8.13, 5.851, 19.714], [6.426, 4.291, 22.308], [6.529, 1.798, 19.768], [9.925, 2.858, 23.835], [2.928, 0.415, 23.776], [8.179, 6.954, 23.409], [2.927, 2.856, 23.833], [4.694, 4.618, 18.204], [9.959, 9.828, 20.096], [1.18, 8.424, 22.011], [9.924, 5.666, 23.777], [2.931, 9.54, 22.308], [6.694, 3.026, 14.922], [1.2, 4.732, 18.183], [6.803, 0.779, 15.84], [9.816, 7.016, 19.739], [7.907, 3.304, 13.344], [3.023, 9.807, 20.081], [1.424, 6.896, 13.878], [4.64, 2.117, 18.051], [8.071, 9.538, 13.33], [0.255, 0.978, 15.755], [8.048, 9.756, 18.039], [2.926, 8.506, 18.472], [9.72, 7.93, 17.805], [8.518, 5.123, 12.914], [9.8, 9.243, 16.234], [9.051, 1.826, 14.14], [9.936, 6.433, 16.602], [7.833, 7.138, 18.074], [2.802, 0.366, 15.063], [6.308, 3.368, 18.515], [6.14, 1.864, 15.306], [2.926, 2.483, 14.708], [8.752, 0.478, 16.379]]}, "structure_after_r2SCAN": {"cell_angstrom": [10.5, 10.5, 29.0], "elements": "O O Si O O O O Si Si O O Si O O O Si O O Si Si Si O O Si O O O Si O O Si Si O O O O O Si Si O O O Si Si O O Si O O Si O O O O O O O O O Si O Si Si O O O O Si Si O O Si O Hf O Hf O Hf Hf O O Hf Hf O O O O Hf O O O O O O O Hf O Hf O Hf O Hf O O Hf O O Hf O O O Hf O Hf O O O O O Hf O O O Hf O O O O Hf Hf O Hf Hf Hf O O O Hf O O O O O Hf O O O O Zr O B O O O O Zr Zr O O O O O O Zr B Zr Zr", "tags": "01110100010100111001001000001100110001001010111011101010000110101111011111221112112122221122211211111212211122222222111112111212122112122221122211111111111111111111111", "positions_angstrom": [[2.293, 9.936, 7.137], [7.749, 0.523, 9.848], [5.078, 8.965, 11.014], [4.236, 6.002, 12.31], [10.026, 10.475, 7.342], [7.168, 7.115, 13.036], [7.614, 9.796, 6.034], [3.198, 8.731, 6.543], [0.568, 2.601, 8.61], [1.794, 1.784, 13.736], [9.346, 1.275, 5.245], [0.441, 1.044, 14.13], [1.461, 1.271, 8.618], [9.196, 4.045, 5.377], [6.328, 4.591, 12.353], [7.046, 7.03, 9.354], [5.925, 7.97, 10.055], [6.15, 9.936, 8.189], [1.002, 10.329, 8.037], [7.456, 5.802, 12.142], [3.392, 6.002, 7.419], [3.493, 7.612, 7.696], [4.265, 3.449, 13.386], [0.441, 7.893, 5.742], [5.853, 1.203, 6.227], [0.282, 7.858, 7.384], [1.754, 5.787, 7.486], [6.083, 5.442, 6.684], [8.398, 7.965, 9.066], [5.125, -0.004, 10.413], [0.398, 6.431, 8.194], [9.341, 2.633, 6.166], [7.524, 6.019, 10.54], [3.992, 3.838, 10.838], [2.081, 8.043, 5.471], [0.166, 2.857, 7.068], [4.703, 9.292, 6.061], [2.972, 4.475, 9.736], [6.062, 10.117, 6.573], [10.09, 9.16, 5.161], [2.614, 5.973, 10.269], [6.029, 2.026, 8.688], [3.03, 6.829, 11.585], [9.2, 10.286, 5.937], [0.458, 9.42, 9.34], [1.581, 3.696, 9.334], [9.579, 9.77, 12.376], [9.614, 5.577, 7.599], [9.674, 0.573, 11.435], [4.681, 4.44, 12.218], [9.738, 2.408, 9.528], [6.267, 6.156, 8.127], [2.074, 6.298, 17.876], [4.55, 5.86, 6.218], [0.32, 10.067, 13.367], [10.116, 6.56, 5.231], [7.469, 5.895, 5.911], [5.995, 3.833, 6.688], [8.076, 2.392, 7.146], [6.22, 0.547, 9.346], [1.965, 5.386, 14.504], [9.087, 5.544, 6.022], [8.792, 1.556, 10.53], [3.85, 4.76, 8.389], [9.599, 8.487, 11.4], [1.784, 6.872, 12.583], [3.601, 8.31, 11.18], [9.871, 8.274, 9.816], [6.465, 2.39, 7.17], [7.946, 2.518, 11.499], [0.162, 6.828, 9.713], [6.876, 8.64, 13.497], [3.59, 6.151, 19.952], [8.939, -0.298, 19.672], [5.321, -0.508, 21.769], [8.813, 0.754, 23.348], [5.569, 9.036, 18.068], [1.85, 5.109, 19.726], [1.473, 4.629, 16.301], [7.059, 1.905, 23.777], [3.595, 3.594, 20.068], [5.087, 9.943, 16.182], [10.559, 3.34, 22.246], [10.563, 0.931, 19.902], [5.32, 4.742, 21.764], [10.566, -0.537, 23.722], [1.809, -0.503, 21.765], [5.315, 6.001, 23.345], [5.398, 1.059, 14.723], [3.748, 8.435, 16.453], [10.568, 7.155, 23.775], [8.816, 7.47, 21.962], [5.318, 7.469, 21.957], [7.075, 8.867, 20.172], [1.826, 1.203, 18.107], [5.314, 0.754, 23.348], [9.172, 0.962, 17.862], [5.302, 4.983, 19.671], [5.358, 6.448, 18.15], [3.535, 2.39, 18.327], [6.384, 8.828, 15.024], [1.81, 0.754, 23.347], [5.74, 9.167, 12.476], [1.81, 2.221, 21.956], [1.812, 6.005, 23.342], [1.845, 7.761, 14.739], [1.755, 8.921, 18.048], [10.632, 2.447, 18.296], [7.069, -0.536, 23.72], [5.312, 2.216, 21.953], [3.562, 4.712, 23.707], [10.566, 8.592, 22.249], [8.808, 4.747, 21.765], [3.561, 3.335, 22.243], [8.81, 2.22, 21.958], [1.804, 4.745, 21.762], [3.599, 0.902, 19.844], [7.034, 3.56, 20.093], [10.796, 3.102, 16.369], [7.024, 7.546, 18.638], [7.034, 6.094, 20.059], [3.563, 7.152, 23.773], [3.269, 3.106, 16.274], [5.294, -0.19, 19.645], [10.539, 3.627, 20.072], [7.063, 4.712, 23.721], [8.711, 3.527, 18.193], [7.063, 7.154, 23.779], [1.848, 9.244, 15.964], [7.068, 8.587, 22.251], [8.821, -0.503, 21.767], [1.756, -0.21, 19.624], [8.816, 4.978, 19.649], [7.061, 3.339, 22.248], [7.084, 0.881, 19.629], [10.56, 1.906, 23.775], [3.563, -0.537, 23.716], [8.814, 6.002, 23.349], [3.562, 1.904, 23.773], [5.379, 3.576, 18.16], [10.495, 8.89, 20.031], [1.815, 7.472, 21.951], [10.559, 4.713, 23.717], [3.566, 8.588, 22.248], [7.043, 2.78, 14.814], [1.846, 3.77, 18.254], [7.206, 0.748, 16.114], [10.596, 6.117, 19.683], [8.256, 3.236, 13.287], [3.63, 8.867, 20.004], [1.861, 6.643, 13.975], [5.104, 1.034, 17.762], [8.257, 9.562, 13.355], [0.404, 0.446, 15.667], [8.456, 9.044, 17.974], [3.62, 7.587, 18.358], [10.512, 7.241, 17.859], [8.752, 5.078, 12.789], [10.323, 8.626, 16.303], [9.621, 1.931, 13.866], [10.461, 5.852, 16.53], [8.607, 6.432, 18.168], [3.251, 0.183, 15.526], [7.03, 2.41, 18.343], [6.584, 1.565, 15.156], [3.527, 2.103, 14.63], [9.052, -0.318, 16.351]]}, "run_times": ["melt and quench of 2 cells with the learned potential PET-MAD, 64 runs (167 atoms): 2,121 to 6,222 s each on 4 vCPUs (AMD EPYC, Intel Xeon).", "r²SCAN relaxation, 128 runs (167 atoms): 126 to 1,137 s each on 16 vCPUs (AMD EPYC, Intel Xeon).", "HSE06 single point, 4 runs (167 atoms): 639 to 1,405 s each on 16 vCPUs (AMD EPYC, Intel Xeon)."]}